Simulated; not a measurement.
{"formula": "La2WO6", "space_group": "P2_12_12_1", "property": "effective masses", "method": {"name": "r²SCAN without spin–orbit coupling or phonons, as the bare bands' conductivity masses, averaged over each edge's carriers at 300 K", "program": "The DFT code and BoltzTraP2 26.3.1"}, "notes": ["A carrier's mass is the harmonic mean over directions.", "The distance to the next band is the least at one k-point, among the states within 0.1 eV of the edge.", "A density-of-states mass gives the effective density of states at 300 K, and can lie under the conductivity mass where a band isn't parabolic.", "Spin–orbit coupling on its heavy atoms can change the masses markedly.", "The remaining notes are on the crystal's structure and ground state.", "A crystal with this formula and space group has been made, but this one began from another, predicted structure, and needn't have the same arrangement of atoms.", "In a wide-gap oxide of Ti, V, Nb, Ta, Mo or W, the gap in r²SCAN is typically 0 to 15% below the measured edge of absorption, by our tests."], "caution": "Some of these results are doubtful; see the notes after them.", "structure": {"cell": {"a": 5.468, "b": 9.042, "c": 21.733}, "sites": [["La", "4a", 0.0032, 0.239, 0.2993], ["La", "4a", 0.0362, 0.7493, 0.9326], ["La", "4a", 0.0326, 0.0865, 0.0653], ["La", "4a", 0.071, 0.113, 0.8357], ["W", "4a", 0.0108, 0.4876, 0.8123], ["W", "4a", 0.0574, 0.482, 0.0576], ["O", "4a", 0.1036, 0.823, 0.4032], ["O", "4a", 0.124, 0.843, 0.6345], ["O", "4a", 0.1691, 0.628, 0.7573], ["O", "4a", 0.18, 0.1016, 0.3808], ["O", "4a", 0.2067, 0.1274, 0.6419], ["O", "4a", 0.1894, 0.0434, 0.4976], ["O", "4a", 0.2136, 0.3363, 0.7815], ["O", "4a", 0.2297, 0.3327, 0.0199], ["O", "4a", 0.2415, 0.982, 0.7477], ["O", "4a", 0.2661, 0.6122, 0.0047], ["O", "4a", 0.2295, 0.454, 0.6199], ["O", "4a", 0.2595, 0.5589, 0.8702]], "relaxed_in": "r²SCAN", "starting_structure": "a calculated one from the Alexandria database"}, "values": {"electron_mass_mₑ": 3.3, "electron_masses_by_direction_mₑ": {"along b": 2.2, "along a": 3.5, "along c": 6.7}, "electron_density_of_states_mass_mₑ": 3.1, "effective_density_of_conduction_states_at_300_K_per_cm3": 1.4e+20, "conduction_bottom_at": "Γ", "distance_to_the_next_conduction_band_eV": 0.0, "hole_mass_mₑ": 9.2, "hole_masses_by_direction_mₑ": {"along a": 6.5, "along c": 9.7, "along b": 14}, "hole_density_of_states_mass_mₑ": 6.0, "effective_density_of_valence_states_at_300_K_per_cm3": 3.7e+20, "valence_top_at": "Γ", "distance_to_the_next_valence_band_eV": 0.0}, "ground_state": {"method": "r²SCAN", "program": "dft", "energy_above_hull_meV_per_atom": 16, "magnetic_order": "none"}, "notes_on_the_results": {"notes": ["The remaining notes are on the crystal's structure and ground state.", "The crystal lies 16 meV per atom above another structure of this formula, one from the Materials Project in space group P2_12_12_1 too but with its atoms arranged differently."], "on_the_method": {"known_error": "We have no test on bands as narrow as its electrons' and holes', whose masses depend strongly on the functional, and whose real carriers often hop as small polarons."}}, "run_times": {"this_property": ["r²SCAN single point with band energies, 7 runs (72 atoms, 12 k-points): from 1.8 min (bands at 20 k-points) to 14 min (bands at 160 k-points) on 16 vCPUs (Intel Xeon), summing to 59 min.", "BoltzTraP2, band interpolation and Boltzmann transport (72 atoms, 35 bands, 165 irreducible k-points): 5 s on 4 vCPUs (Intel Xeon).", "Together these used 16 vCPU-hours."]}}